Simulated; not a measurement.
{"title": "GeH₄(g) → GeH₃* + H*, at the two atoms of one dimer (bare Si and bare Ge) on otherwise H-covered Si(001)-2×1", "sort": "dissociative adsorption", "process": "epitaxy on Si from the vapour, or its doping, pretreatment or contamination", "equation": "GeH₄(g) → GeH₃* + H*", "surface": "H-covered Si(001)-2×1: rows of dimers, eight to a cell. Each dangling bond bears H, except at the reacting site. The site is the two atoms of one dimer (Si and Ge), which are bare. What it costs to uncover a site isn't counted. In the equation, * marks a group on the surface.", "molecules": ["germane"], "series": [{"series": "dissociative adsorption, as the site's atoms change (reaction: GeH₄(g) → GeH₃* + H*; crystal: Si; face: (001)-2×1; cover of the other sites: H; site: the two atoms of one dimer)", "what_changes": "the site's atoms", "here": "at the two atoms of one dimer (bare Si and bare Ge)"}, {"series": "dissociative adsorption, as the reaction changes (crystal: Si; face: (001)-2×1; cover of the other sites: H; at the two atoms of one dimer (bare Si and bare Ge))", "what_changes": "the reaction", "here": "GeH₄(g) → GeH₃* + H*"}, {"series": "dissociative adsorption, as the cover of the other sites changes (reaction: GeH₄(g) → GeH₃* + H*; crystal: Si; face: (001)-2×1; at the two atoms of one dimer (bare Si and bare Ge))", "what_changes": "the cover of the other sites", "here": "H"}, {"series": "dissociative adsorption, as the face changes (reaction: GeH₄(g) → GeH₃* + H*; crystal: Si; cover of the other sites: H; site's atoms: Si and Ge)", "what_changes": "the face", "here": "(001)-2×1, at the two atoms of one dimer (bare Si and bare Ge)"}], "method": {"slab": "The slab has 7 atomic layers, and was built at the bulk's r²SCAN+rVV10 lattice constants. Its lowest two layers are held, as is the underside's ending of H. The top's reconstruction and cover were chosen, and weren't tested against others. For this record DFT relaxed all but the 64 held atoms of the slab's 158 (GeSi₁₁₁H₄₆), in a periodic cell of 15.37 by 15.37 Å at 90° (2.36 nm²) that is 27.5 Å high.", "dft": "Plane-wave PAW DFT in our DFT code, with a cutoff of 510 eV (around which the plane waves fade out), the single k-point (0.25, 0.25), Gaussian smearing of 0.02 eV and a dipole correction. Each gas is one molecule in a box, at the same cutoff. Structures were converged on r²SCAN+rVV10's own forces, to 0.03 eV/Å unless a doubt says otherwise, by our optimiser, in which a learned potential only chooses the next point. Each energy is then a single point with a search for lower electronic states, magnetic ones included. The values in HSE06-D3(BJ), rev-vdW-DF2, RPBE and ωB97M-V are such single points on r²SCAN+rVV10's structures, and not those methods' own minima or saddles. RPBE has no dispersion term, so can put a state that dispersion binds, as it does a large adsorbed molecule, far too high.", "search": "Paths were searched with the potential PET-MAD (PET-MAD-S 1.6, learned from r²SCAN without spin), with D3(BJ) added. From 2 choices of reacting atoms it relaxed 98 poses with the bonds half made, tried to climb from 6 of them to saddles, and drove the bonds from 10 other starts, and found 11 paths, repeats included. The choices were of these sorts: GeH₃ goes to the Si atom and H to the Ge atom; GeH₃ goes to the Ge atom and H to the Si atom. 3 of the lowest paths were then tried in DFT. The record gives one that runs downhill from the gas if there is one, and otherwise the lowest, preferring those without side reactions. Each saddle has a negative curvature in DFT, and was followed down on both sides. A lower path, or another reaction altogether, may exist. Any barrier between the gas and the path's start wasn't searched for in DFT.", "clusters": "A value “on a cluster” is the slab's in ωB97M-V, plus the named method's less ωB97M-V's on H16Ge2Si8, which is cut from each structure around the reacting atoms, with H on its 12 cut bonds. A gas is its own cluster. Those runs are our DFT code's, all-electron and scalar-relativistic, with the functionals in x2c-TZVPPall with added diffuse functions, and with no counterpoise correction. CCSD(T) is on restricted Hartree–Fock orbitals, with a frozen core and frozen natural orbitals, in x2c-TZVPPall, and MP2 adds the step to x2c-QZVPPall with diffuse functions, without extrapolating. Whatever the cluster leaves out, such as most of a molecule's binding by dispersion, stays the hybrid's. As a test of the cut, the change from r²SCAN+rVV10 to ωB97M-V in the barrier differs by 0.03 eV between cluster and slab, or 8% of that value.", "zero_point_terms": "They are harmonic, from the vibrations of 11 atoms at and around the reacting bonds, with all the others held. Each is for r²SCAN+rVV10's own states, and needn't suit a method whose value is between others.", "warnings": "The optimiser's points go through the program's interface for dynamics, which can warn of a trajectory's energy whenever the search jumps to an unrelated structure. A real change of electronic state at a given structure shows against its single point, and is then listed as a doubt."}, "known_errors": ["This sort of step missed our check against measurements. Against 3 measured activation energies of hydrides' and HCl's sticking on Si(001) and Ge(001), with zero-point terms added and the lowest of our mechanisms for each, r²SCAN+rVV10 was off by 0.33 eV on average (98% of their mean size), and too low in each. On the same structures the error was 0.26 eV (77%) in HSE06-D3(BJ), 0.21 eV (62%) in rev-vdW-DF2, 0.19 eV (57%) in RPBE. An apparent activation energy of sticking is only a rough measure of the saddle's energy from the gas.", "In 94 random steps of this kind, a second search with two to four times the tries found a path more than 0.1 eV lower, or one with no barrier, in 6, where barriers averaged 1.0 eV. Six slower ones hadn't ended, and neither search can find a mechanism that wasn't among its routes.", "On our structures, mostly of non-metals, VASP's single points repeated 133 of r²SCAN+rVV10's barriers to 0.008 eV on average (1% of their mean size), and 159 reaction energies to 0.012 eV (1%). A finer k-mesh moved such values by under 0.01 eV on average (under 1%), and by 0.17 eV at most.", "Energies are electronic ones, extrapolated to no smearing, with no zero-point, thermal or entropy terms and no spin–orbit coupling. They hold for this slab and coverage, and the slab's size wasn't varied for this case."], "reacting_bonds": {"site_and_mechanism": "GeH₃ goes to the Ge atom and H to the Si atom", "bonds_to_form": ["Ge159–Ge12", "H160–Si11"], "bonds_to_break": ["Ge159–H160"]}, "outcome": "One saddle was found on the path.", "values": [{"quantity": "barrier", "definition": "The energy of the saddle less that of the path's start.", "eV": {"r²SCAN+rVV10": 0.37, "CCSD(T) on a cluster": 0.49, "HSE06-D3(BJ)": 0.38, "rev-vdW-DF2": 0.42, "RPBE": 0.43, "ωB97M-V": 0.51}, "agreement": "The slab's 4 methods with dispersion span 0.14 eV, or 38% of r²SCAN+rVV10's value.", "zero_point_term_to_add_eV": {"r²SCAN+rVV10": -0.03}}, {"quantity": "saddle's energy from the gas", "definition": "The energy of the saddle less that of the reactants apart. It's negative where the saddle lies below the gas's level.", "eV": {"r²SCAN+rVV10": -0.02, "CCSD(T) on a cluster": 0.14, "HSE06-D3(BJ)": -0.09, "rev-vdW-DF2": 0.06, "RPBE": 0.43, "ωB97M-V": 0.07}, "agreement": "The slab's 4 methods with dispersion disagree on the sign, and span 0.16 eV.", "zero_point_term_to_add_eV": {"r²SCAN+rVV10": 0.0}}, {"quantity": "reverse barrier", "definition": "The energy of the saddle less that of the path's end.", "eV": {"r²SCAN+rVV10": 2.24, "CCSD(T) on a cluster": 2.49, "HSE06-D3(BJ)": 2.25, "rev-vdW-DF2": 2.05, "RPBE": 2.03, "ωB97M-V": 2.45}, "agreement": "The slab's 4 methods with dispersion span 0.40 eV, or 18% of r²SCAN+rVV10's value.", "zero_point_term_to_add_eV": {"r²SCAN+rVV10": -0.05}}, {"quantity": "adsorption energy", "definition": "The energy of the path's start less that of the reactants apart. It's negative where the gas binds, before it reacts. Only places near the reacting sites were searched.", "eV": {"r²SCAN+rVV10": -0.39, "CCSD(T) on a cluster": -0.35, "HSE06-D3(BJ)": -0.47, "rev-vdW-DF2": -0.36, "RPBE": 0.0, "ωB97M-V": -0.44}, "agreement": "The slab's 4 methods with dispersion agree on the sign, and span 0.11 eV, or 28% of r²SCAN+rVV10's value.", "zero_point_term_to_add_eV": {"r²SCAN+rVV10": 0.03}}, {"quantity": "reaction energy", "definition": "The energy of the path's end less that of the reactants apart. It's negative where the step releases energy. The product is the minimum in which this path ends, and may not be the lowest.", "eV": {"r²SCAN+rVV10": -2.26, "CCSD(T) on a cluster": -2.35, "HSE06-D3(BJ)": -2.35, "rev-vdW-DF2": -1.99, "RPBE": -1.6, "ωB97M-V": -2.38}, "agreement": "The slab's 4 methods with dispersion agree on the sign, and span 0.39 eV, or 17% of r²SCAN+rVV10's value. RPBE, without dispersion, has the same sign as r²SCAN+rVV10.", "zero_point_term_to_add_eV": {"r²SCAN+rVV10": 0.05}}], "rate_constants": {"about": "log₁₀ of rates in s⁻¹ over one saddle at one site, by harmonic transition-state theory. Each takes its method's energies, and r²SCAN+rVV10's quantum vibrations of the atoms that the zero-point terms cover, with those under 50 cm⁻¹ raised to that. The spread is that of the methods with dispersion. It isn't the whole error, since tunnelling, other paths, anharmonic motion and the other atoms' entropy are left out. None is given where a barrier is too low for the theory, or from a molecule that the method binds by under 3kT. They haven't been checked against measurements, and aren't rates of growth or etching.", "tables": [{"of": "From the gas over the saddle. It's for a free site and an ideal gas at 1 Torr, and holds while adsorbed molecules mostly desorb again. None is given where they would mostly fill the site.", "rates": [{"celsius": 400, "log10_per_second": {"r²SCAN+rVV10": 2.6, "CCSD(T) on a cluster": 1.4, "HSE06-D3(BJ)": 3.2, "rev-vdW-DF2": 2.0, "RPBE": -0.8, "ωB97M-V": 1.9}, "spread_in_decades": 1.8}, {"celsius": 600, "log10_per_second": {"r²SCAN+rVV10": 2.7, "CCSD(T) on a cluster": 1.8, "HSE06-D3(BJ)": 3.2, "rev-vdW-DF2": 2.3, "RPBE": 0.1, "ωB97M-V": 2.2}, "spread_in_decades": 1.4}, {"celsius": 800, "log10_per_second": {"r²SCAN+rVV10": 2.9, "CCSD(T) on a cluster": 2.1, "HSE06-D3(BJ)": 3.2, "rev-vdW-DF2": 2.5, "RPBE": 0.7, "ωB97M-V": 2.4}, "spread_in_decades": 1.1}, {"celsius": 1000, "log10_per_second": {"r²SCAN+rVV10": 3.0, "CCSD(T) on a cluster": 2.4, "HSE06-D3(BJ)": 3.3, "rev-vdW-DF2": 2.7, "RPBE": 1.2, "ωB97M-V": 2.6}, "spread_in_decades": 0.9}]}, {"of": "From the path's start over the saddle. The molecule can desorb instead, so this doesn't rank gases by how readily they react.", "rates": [{"celsius": 400, "log10_per_second": {"r²SCAN+rVV10": 9.6, "CCSD(T) on a cluster": 8.7, "HSE06-D3(BJ)": 9.5, "rev-vdW-DF2": 9.3, "RPBE": null, "ωB97M-V": 8.6}, "spread_in_decades": 1.0}, {"celsius": 600, "log10_per_second": {"r²SCAN+rVV10": 10.2, "CCSD(T) on a cluster": 9.5, "HSE06-D3(BJ)": 10.2, "rev-vdW-DF2": 9.9, "RPBE": null, "ωB97M-V": 9.4}, "spread_in_decades": 0.8}, {"celsius": 800, "log10_per_second": {"r²SCAN+rVV10": 10.6, "CCSD(T) on a cluster": 10.0, "HSE06-D3(BJ)": 10.5, "rev-vdW-DF2": 10.4, "RPBE": null, "ωB97M-V": 9.9}, "spread_in_decades": 0.7}, {"celsius": 1000, "log10_per_second": {"r²SCAN+rVV10": 10.9, "CCSD(T) on a cluster": null, "HSE06-D3(BJ)": 10.8, "rev-vdW-DF2": 10.7, "RPBE": null, "ωB97M-V": 10.3}}]}, {"of": "Backwards from the path's end over the saddle.", "rates": [{"celsius": 400, "log10_per_second": {"r²SCAN+rVV10": -3.8, "CCSD(T) on a cluster": -5.7, "HSE06-D3(BJ)": -3.9, "rev-vdW-DF2": -2.4, "RPBE": -2.2, "ωB97M-V": -5.4}, "spread_in_decades": 3.3}, {"celsius": 600, "log10_per_second": {"r²SCAN+rVV10": 0.0, "CCSD(T) on a cluster": -1.5, "HSE06-D3(BJ)": -0.1, "rev-vdW-DF2": 1.1, "RPBE": 1.2, "ωB97M-V": -1.2}, "spread_in_decades": 2.6}, {"celsius": 800, "log10_per_second": {"r²SCAN+rVV10": 2.4, "CCSD(T) on a cluster": 1.2, "HSE06-D3(BJ)": 2.3, "rev-vdW-DF2": 3.3, "RPBE": 3.4, "ωB97M-V": 1.4}, "spread_in_decades": 2.1}, {"celsius": 1000, "log10_per_second": {"r²SCAN+rVV10": 4.0, "CCSD(T) on a cluster": 3.0, "HSE06-D3(BJ)": 4.0, "rev-vdW-DF2": 4.8, "RPBE": 4.8, "ωB97M-V": 3.2}, "spread_in_decades": 1.8}]}]}, "notes": ["HSE06-D3(BJ)'s values are less sure, since the program warned of the surface before the step (dispersion reference change)."], "states": {"about": "All of these are r²SCAN+rVV10's, unless a key names another method. An atom's number is its place in the cell, and a bonded neighbour is any atom within about 1.3 times the sum of the covalent radii, which at a saddle can be a mere contact. Energies count from the surface before the step, with any arriving gas far away. An imaginary wavenumber is from DFT's curvature along a direction that the optimiser's model gave, so its size is a lower limit. Stiff vibrations are the harmonic ones above 1300 cm⁻¹, of the atoms around the reacting bonds alone. Bader's charges are left out where their basins were doubtful, and on a slab with covalent bonds between like atoms, where their signs can mislead. Löwdin's are on another scale, and are too positive by the electrons that their orbitals miss, as their mean shows. A slab's gap and edges are those of the whole thin slab at its k-points, surface states and underside included, so they aren't the material's own. Those points omit Γ, so they can overstate even the slab's gap, and serve only to compare states. Where a molecule has no bound empty level, its LUMO is a state of its box. The dipole is the whole cell's, and is positive where its positive end is on top.", "in_order": [{"state": "the surface before the step", "is": "a minimum", "bonded_neighbours_Å": {"Si11": "Si23 2.33, Si27 2.33, Ge12 2.40", "Ge12": "Si11 2.40, Si24 2.46, Si28 2.46"}, "loewdin_charges_e": {"Si11": 0.26, "Ge12": -0.19, "mean of all atoms": 0.04}, "gap_eV": {"r²SCAN+rVV10": 1.22, "HSE06-D3(BJ)": 1.63}, "band_edges_from_the_vacuum_eV": {"r²SCAN+rVV10": {"highest_filled": -5.27, "lowest_empty": -4.05}, "HSE06-D3(BJ)": {"highest_filled": -5.46, "lowest_empty": -3.83}}, "dipole_e_Å": 0.15}, {"state": "the arriving gas", "is": "a molecule of GeH₄", "lengths_Å": {"Ge159–H160": 1.52}, "stiff_vibrations_per_cm": [2165, 2175, 2176, 2176], "bonded_neighbours_Å": {"Ge159": "H160 1.52, H163 1.52, H162 1.52, H161 1.52", "H160": "Ge159 1.52"}, "loewdin_charges_e": {"Ge159": 0.39, "H160": -0.04, "mean of all atoms": 0.04}, "homo_lumo_gap_eV": {"r²SCAN+rVV10": 8.5, "HSE06-D3(BJ)": 8.66}}, {"state": "the path's start", "is": "a minimum", "energy_eV": -0.39, "lengths_Å": {"Ge159–Ge12": 3.82, "H160–Si11": 1.84, "Ge159–H160": 1.6}, "stiff_vibrations_per_cm": [1767, 2148, 2201, 2217], "bonded_neighbours_Å": {"Si11": "H160 1.84, Si23 2.34, Si27 2.34, Ge12 2.46", "Ge12": "Si11 2.46, Si24 2.46, Si28 2.46", "Ge159": "H163 1.51, H162 1.51, H161 1.52, H160 1.60", "H160": "Ge159 1.60, Si11 1.84"}, "loewdin_charges_e": {"Si11": 0.24, "Ge12": -0.25, "Ge159": 0.51, "H160": -0.06, "mean of all atoms": 0.04}, "gap_eV": {"r²SCAN+rVV10": 1.55, "HSE06-D3(BJ)": 1.98}, "dipole_e_Å": 0.57}, {"state": "the saddle", "is": "a saddle", "energy_eV": -0.02, "lengths_Å": {"Ge159–Ge12": 2.96, "H160–Si11": 1.58, "Ge159–H160": 1.86}, "angles_deg": {"H160–Ge159–Ge12": 79, "Ge159–H160–Si11": 115}, "imaginary_wavenumber_per_cm": 212, "stiff_vibrations_per_cm": [1751, 2066, 2134, 2181], "bonded_neighbours_Å": {"Si11": "H160 1.58, Si23 2.35, Si27 2.35, Ge12 2.47, Ge159 2.91", "Ge12": "Si24 2.43, Si28 2.44, Si11 2.47, Ge159 2.96", "Ge159": "H162 1.52, H163 1.52, H161 1.54, H160 1.86, Si11 2.91, Ge12 2.96", "H160": "Si11 1.58, Ge159 1.86"}, "loewdin_charges_e": {"Si11": 0.2, "Ge12": -0.26, "Ge159": 0.51, "H160": -0.05, "mean of all atoms": 0.04}, "gap_eV": {"r²SCAN+rVV10": 1.54, "HSE06-D3(BJ)": 1.94}, "dipole_e_Å": 0.49}, {"state": "the path's end", "is": "a minimum", "energy_eV": -2.26, "lengths_Å": {"Ge159–Ge12": 2.42, "H160–Si11": 1.49, "Ge159–H160": 4.06}, "stiff_vibrations_per_cm": [2117, 2133, 2138, 2156], "bonded_neighbours_Å": {"Si11": "H160 1.49, Si27 2.35, Si23 2.35, Ge12 2.45", "Ge12": "Si24 2.40, Si28 2.40, Si11 2.45, Ge159 2.42", "Ge159": "H161 1.53, H163 1.53, H162 1.53, Ge12 2.42", "H160": "Si11 1.49"}, "loewdin_charges_e": {"Si11": 0.18, "Ge12": -0.07, "Ge159": 0.28, "H160": -0.05, "mean of all atoms": 0.04}, "gap_eV": {"r²SCAN+rVV10": 1.98, "HSE06-D3(BJ)": 2.43}, "dipole_e_Å": 0.22}]}, "structures": {"about": "Positions in Å of the reacting groups and the atoms that hold them, with the vacuum along +z. The slab is periodic in its plane, so two bonded atoms may be printed a cell apart. The minima and saddles are r²SCAN+rVV10's.", "the path's start": "Si11 8.67 7.69 14.69; Ge12 11.03 7.69 15.39; Si23 7.80 5.73 13.74; Si24 11.42 5.83 13.81; Si27 7.79 9.64 13.74; Si28 11.42 9.54 13.81; Ge159 8.02 7.73 17.75; H160 7.63 7.66 16.20; H161 6.67 7.76 18.44; H162 8.81 6.47 18.03; H163 8.81 9.01 17.92", "the saddle": "Si11 8.57 7.69 14.77; Ge12 10.99 7.69 15.26; Si23 7.80 5.72 13.74; Si24 11.42 5.79 13.79; Si27 7.80 9.65 13.74; Si28 11.42 9.58 13.79; Ge159 9.19 7.84 17.61; H160 7.96 7.68 16.23; H161 7.84 7.86 18.34; H162 9.94 6.61 18.07; H163 9.82 9.21 17.78", "the path's end": "Si11 8.39 7.69 14.99; Ge12 10.84 7.69 15.03; Si23 7.80 5.76 13.77; Si24 11.42 5.75 13.75; Si27 7.80 9.61 13.77; Si28 11.43 9.63 13.76; Ge159 11.81 7.64 17.25; H160 7.85 7.69 16.39; H161 10.76 7.30 18.30; H162 12.91 6.58 17.29; H163 12.43 9.00 17.58"}, "run_times": ["relaxations with the learned potential PET-MAD and D3(BJ) (158 atoms): 25 s on 8 vCPUs (Intel Xeon).", "r²SCAN+rVV10 relaxation in our DFT code, with the learned potential PET-MAD choosing the steps, 6 runs (158 to 163 atoms): 40 to 157 s each on 16 vCPUs (AMD EPYC).", "r²SCAN+rVV10 single point in our DFT code, with a search for lower electronic states, 9 runs (158 to 163 atoms): 86 to 135 s each on 16 vCPUs (AMD EPYC).", "search for the step's paths with the learned potential PET-MAD and D3(BJ) (163 atoms): 742 s on 16 vCPUs (Intel Xeon).", "r²SCAN+rVV10 relaxation of a molecule in our DFT code, with the learned potential PET-MAD choosing the steps (5 atoms): 18 s on 8 vCPUs (AMD EPYC).", "r²SCAN+rVV10 single point of a molecule in our DFT code, with a search for lower electronic states (5 atoms): 19 s on 8 vCPUs (AMD EPYC).", "r²SCAN+rVV10 search for saddles and their ends in our DFT code, with the learned potential PET-MAD choosing the steps (163 atoms): 773 s on 16 vCPUs (AMD EPYC).", "rev-vdW-DF2 single point of a molecule in our DFT code, with a search for lower electronic states (5 atoms): 11 s on 8 vCPUs (AMD EPYC).", "RPBE single point of a molecule in our DFT code, with a search for lower electronic states (5 atoms): 6 s on 8 vCPUs (AMD EPYC).", "HSE06-D3(BJ) single point of a molecule in our DFT code, with a search for lower electronic states (5 atoms): 16 s on 8 vCPUs (AMD EPYC).", "ωB97M-V single point of a molecule in our DFT code, with a search for lower electronic states (5 atoms): 36 s on 8 vCPUs (AMD EPYC).", "rev-vdW-DF2 single point in our DFT code, with a search for lower electronic states (158 atoms): 63 s on 16 vCPUs (AMD EPYC).", "RPBE single point in our DFT code, with a search for lower electronic states (158 atoms): 65 s on 16 vCPUs (AMD EPYC).", "HSE06-D3(BJ) single point in our DFT code, with a search for lower electronic states (158 atoms): 22 s on one H200.", "ωB97M-V single point in our DFT code, with a search for lower electronic states (158 atoms): 79 s on one H200.", "rev-vdW-DF2 single points on 3 structures in our DFT code, with a search for lower electronic states (163 atoms): 207 s on 16 vCPUs (AMD EPYC).", "RPBE single points on 3 structures in our DFT code, with a search for lower electronic states (163 atoms): 205 s on 16 vCPUs (AMD EPYC).", "HSE06-D3(BJ) single points on 3 structures in our DFT code, with a search for lower electronic states (163 atoms): 63 s on one H200.", "ωB97M-V single points on 3 structures in our DFT code, with a search for lower electronic states (163 atoms): 214 s on one H200.", "r²SCAN+rVV10 force constants by finite differences in our DFT code, 4 runs (158 to 163 atoms): 364 to 986 s each on 16 vCPUs (AMD EPYC).", "r²SCAN+rVV10 force constants by finite differences in our DFT code (5 atoms): 53 s on 8 vCPUs (AMD EPYC).", "single points of a molecule or a capped cluster in HSE06-D3(BJ), ωB97M-V, r²SCAN+rVV10, in a triple-zeta basis, in our DFT code, 5 runs (5 to 26 atoms): 4 to 32 s each on 8 vCPUs (AMD EPYC).", "CCSD(T) of a molecule or a capped cluster in a triple-zeta basis, with MP2 in a quadruple-zeta one, in our DFT code, 4 runs (21 to 26 atoms): 63 to 228 s each on 32 vCPUs (AMD EPYC).", "CCSD(T) of a molecule or a capped cluster in a triple-zeta basis, with MP2 in a quadruple-zeta one, in our DFT code (5 atoms): 5 s on 8 vCPUs (AMD EPYC)."]}